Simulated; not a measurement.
{"formula": "SrGeRuO5", "space_group": "C2/c", "property": "relaxed structure and formation energy", "method": {"name": "r²SCAN", "program": "dft", "known_error": "On oxides and halides in our tests, it missed measured formation enthalpies by 0.07 eV per atom and volumes by 1% on average. Its competing phases and elements may have used any of our builds. Put on one zero, their energies agreed within 0.13 meV per atom in nine of ten, but about one magnetic run in fifty ended in another state."}, "notes": ["A learned potential took the relaxation's first steps, and DFT finished it. No distortion of lower symmetry was looked for, except any that an order of spins or orbitals brings, so the crystal may be unstable against one.", "The hull is built from a list of measured and predicted phases of these elements, in the same method. Most of those were relaxed by a learned potential and then loosely by DFT, which in a few left the potential's cell as it was.", "In our tests the cohesive energies of 22 transition metals missed by 0.4 eV per atom on average, and a compound carries its elements' errors in proportion.", "A label such as O1 counts that element's sites, in the structure's order.", "Our list of phases has no other structure of this formula, so none was compared.", "Its gap is called direct or indirect in the zone of the magnetic cell, which is twice as large as the crystal's primitive cell and folds its bands.", "The calculation leaves out spin–orbit coupling, which is strong on Ru, and can change or remove the moments, and with them the order and any gap.", "r²SCAN can choose the wrong magnetic order, or give one to a crystal that really has none."], "caution": "Some of these results are doubtful; see the notes after them.", "structure": {"cell": {"a": 6.83, "b": 9.164, "c": 7.175, "beta": 113.78}, "sites": [["Sr", "4e", 0, 0.3362, 0.25], ["Ge", "4e", 0, 0.6902, 0.25], ["Ru", "4a", 0, 0, 0], ["O", "4e", 0, 0.0543, 0.25], ["O", "8f", 0.1064, 0.2061, 0.6067], ["O", "8f", 0.1878, 0.4298, 0.9231]], "relaxed_in": "r²SCAN", "before_relaxation": {"source": "a calculated one from the Alexandria database", "space_group": "C2/c", "cell": {"a": 6.924, "b": 9.277, "c": 7.238, "beta": 113.73}, "sites": [["Sr", "4e", 0, 0.3362, 0.25], ["Ge", "4e", 0, 0.6899, 0.25], ["Ru", "4a", 0, 0, 0], ["O", "4e", 0, 0.0425, 0.25], ["O", "8f", 0.1065, 0.2086, 0.6038], ["O", "8f", 0.1863, 0.4322, 0.9208]]}}, "values": {"formation_energy_eV_per_atom": -2.005, "energy_above_hull_meV_per_atom": 18, "cohesive_energy_eV_per_atom": 5.28, "band_gap_eV": 0.48, "gap_is_direct": true, "least_direct_gap_eV": 0.48, "density_g_per_cm3": 5.52, "volume_Å3_per_atom": 12.84, "magnetic_order": "antiferromagnetic", "kind_of_order_is_decided_in_this_method": true, "net_moment_μB_per_formula_unit": 0.0, "dimensions_of_bonding": 3, "is_polar": false, "nearest_neighbours_Å": {"Ge–O": 1.76, "Ru–O": 1.86, "Sr–O": 2.49}, "neighbours": {"Sr": "9 O (7 at 2.49 to 2.65 and 2 at 3.21 Å) [2 more O at 3.76 Å]", "Ge": "4 O at 1.76 Å [GeO₄ tetrahedron, angles 103 to 115°]", "Ru": "6 O (2 at 1.86, 2 at 2.06 and 2 at 2.08 Å) [RuO₆ octahedron, uneven bonds, angles 87 to 93°]", "O1": "2 Ru at 1.86 Å (149° apart) and 1 Sr at 2.58 Å", "O2": "1 Ge at 1.76 Å, 1 Ru at 2.06 Å (Ge–O–Ru 123°) and 2 Sr at 2.49 and 2.65 Å", "O3": "1 Ge at 1.76 Å, 1 Ru at 2.08 Å (Ge–O–Ru 139°) and 2 Sr at 2.55 and 3.21 Å"}, "shortest_distances_of_other_pairs_Å": {"Sr–Ge": 3.24, "Ge–Ru": 3.36, "Sr–Ru": 3.49, "Ru–Ru": 3.59, "Ge–Ge": 3.98}, "lowest_mixture_of_other_formulas": [{"formula": "SrGeO3", "space_group": "P-1", "share_of_atoms": 0.625, "formation_energy_eV_per_atom": -2.521, "structure_is_from": "the Materials Project"}, {"formula": "RuO2", "space_group": "P4_2/mnm", "share_of_atoms": 0.375, "formation_energy_eV_per_atom": -1.193, "structure_is_from": "the Materials Project"}], "energy_above_that_mixture_meV_per_atom": 18}, "notes_on_the_results": {"notes": ["Through its 9 O, Sr shares edges with 4 Sr, 3 Ge and 4 Ru, and corners with 2 Ge and 2 Ru. Through its 4 O, Ge shares edges with 3 Sr, and corners with 2 Sr and 4 Ru. Through its 6 O, Ru shares edges with 4 Sr, and corners with 2 Sr, 4 Ge and 2 Ru (Ru–O–Ru 149°).", "The formation energy is relative to fcc Sr (ferromagnetic in r²SCAN, unlike the real metal; the moments lower that metal by about 8 meV per Sr atom), diamond Ge, hcp Ru and O₂ molecules.", "Without a U, the gap in r²SCAN of a compound with moments on an open d shell can be several times too narrow."]}, "run_times": {"relaxation_and_ground_state": ["The learned potential PET-MAD, first guess at the structure, which DFT may not use (16 atoms): 13 s on 4 vCPUs (Intel Xeon).", "r²SCAN single point, 7 runs (16 atoms): from 16 s (150 k-points, light settings) to 21 s (48 k-points, spin-polarised) on 4 vCPUs (AMD EPYC), summing to 2.2 min.", "r²SCAN single point, 28 runs: from 6 s (16 atoms, 180 k-points, light settings) to 92 s (32 atoms, 112 k-points, spin-polarised) on 16 vCPUs, summing to 13 min.", "r²SCAN relaxation, 14 runs: from 13 s (16 atoms, 100 k-points, 6 steps) to 83 s (32 atoms, 105 k-points, spin-polarised, 8 steps) on 16 vCPUs (AMD EPYC), summing to 8.6 min.", "r²SCAN single point (32 atoms, 90 k-points, spin-polarised, light settings): 7.8 min on 16 vCPUs (AMD EPYC).", "r²SCAN relaxation (32 atoms, 112 k-points, spin-polarised, 9 steps): 28 min on 16 vCPUs (AMD EPYC).", "r²SCAN single point with band energies, 2 runs (32 atoms, 96 k-points, spin-polarised): 25 s (bands at 5 k-points) and 60 s (bands at 123 k-points) on 16 vCPUs (AMD EPYC).", "Together these used 16 vCPU-hours."]}}